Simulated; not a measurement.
{"formula": "K3NaP2O6F2", "space_group": "P-3m1", "property": "lattice thermal conductivity", "of": {"temperature_K": 600}, "method": {"name": "the phonons' Boltzmann equation with three-phonon, four-phonon and isotope scattering, and wave-like tunnelling between branches, on forces from r²SCAN", "program": "The DFT code, phono3py 4.13 and FourPhonon 1.3, with our own scripts for the force constants", "known_error": "In our tests near 300 K, some in PBEsol, crystals that were too anharmonic for this method or had imaginary modes came out at 0.3 to 4 times the measured value."}, "notes": ["An element's sites are numbered in the order in which the structure lists them.", "Wavevectors q are in the reciprocal axes of the conventional cell.", "The remaining notes are on the crystal's structure and ground state.", "The gap in r²SCAN is typically 20 to 30% too narrow, by our tests."], "caution": "Some of these results are doubtful; see the notes after them.", "structure": {"cell": {"a": 5.73, "c": 7.351}, "sites": [["K", "1a", 0, 0, 0], ["K", "2d", "1/3", "2/3", 0.3317], ["Na", "1b", 0, 0, 0.5], ["P", "2d", "1/3", "2/3", 0.7554], ["O", "6i", 0.1857, 0.8143, 0.7062], ["F", "2d", "1/3", "2/3", 0.9771]], "relaxed_in": "r²SCAN", "starting_structure": "a measured one from the Crystallography Open Database"}, "values": {"conductivity_W_per_m_K": null}, "ground_state": {"method": "r²SCAN", "program": "dft", "energy_above_hull_meV_per_atom": 0, "magnetic_order": "none"}, "notes_on_the_results": {"notes": ["The conductivity isn't settled, since at 600 K the calculated widths of its phonons are on average 48.5% of their frequencies, counting none as over 100%, and we trust this perturbation theory only up to 8%. Without four-phonon scattering, whose calculated rates are unsure once they are so high, the mean width would be 8.4%. The fitted force constants give no imaginary phonon.", "The solution itself came to 0.98 W/(m K), as a mean over directions. That and the figures below may be far off, and count as no values. In our tests, crystals that were too anharmonic mostly came out at 0.4 to 0.9 times their measured conductivities, but CuI at 4 times. The force constants were fitted to the forces in 86 randomly displaced supercells, with Born charges found by perturbation theory with r²SCAN.", "By direction, the solution came to 1.08 W/(m K) in the plane of a and b, and 0.78 along c.", "The heat capacity is 2.49 MJ/(m³ K). In displacements as large as classical thermal motion's, the cubic forces are 23% of the harmonic ones. The strongest bonds set that figure, which says little of a loosely held atom. Over all the modes, most of which carry little heat, the phonons' widths are on average 48.5% of their frequencies, and would be 8.4% without four-phonon scattering. Four-phonon collisions make 73% of the scattering of those that carry the heat.", "Half of the heat is carried by phonons below 117 cm⁻¹, and nine tenths below 525, in a spectrum that reaches 1223 and whose widest gap runs from 767 to 1009. Half is carried by free paths of over 0.15 nm, in modes that hold 7.8% of the heat capacity. Half is carried by phonons that are faster than 1.5 km/s, and half by those that live longer than 0.12 ps. These medians follow whichever modes still carry the heat, so more scattering can raise them.", "By frequency, in steps of 100 cm⁻¹ from zero, the shares of the heat are 42, 35, 8, 3, 0 and 8%, with 5% above 600. By branch, counted from the lowest at each wavevector, the first 6 carry 3, 17, 9, 5, 3 and 2%, and the other 36 together 62%.", "These are the 8 modes with the largest shares of the heat on this mesh of 567 wavevectors, each with its number of equivalent wavevectors, its frequency, speed and lifetime, and their joint share: branch 2 at q = (1/9, 0, 0), ×6, 22 cm⁻¹, 2.8 km/s, 1.5 ps, 9.3%; branch 3 at q = (1/9, 0, 0), ×6, 38 cm⁻¹, 4.7 km/s, 0.37 ps, 6.2%; branch 2 at q = (1/9, 0, 1/7), ×6, 33 cm⁻¹, 3.2 km/s, 0.32 ps, 2.1%; branch 14 at q = (1/9, 0, 3/7), ×6, 124 cm⁻¹, 2.7 km/s, 0.39 ps, 1.3%; branch 2 at q = (1/9, 1/9, 0), ×6, 38 cm⁻¹, 2.7 km/s, 0.27 ps, 1.1%; branch 14 at q = (0, 1/9, 3/7), ×6, 124 cm⁻¹, 2.5 km/s, 0.34 ps, 1.0%; branch 2 at q = (1/9, 0, 2/7), ×6, 36 cm⁻¹, 3.7 km/s, 0.14 ps, 1.0%; branch 4 at q = (1/9, 1/9, 3/7), ×12, 67 cm⁻¹, 2.3 km/s, 0.15 ps, 0.7%. The modes nearest Γ also stand for the longer waves that the mesh misses, so their shares, and those of the lowest frequencies, depend on the mesh. The four-phonon rates are sampled at random, so the lifetime and share of a mode that is scattered mostly that way can be far off.", "It would be 58% higher without four-phonon scattering, the same with one isotope of each element, and the same by relaxation times. Tunnelling between modes gives 95% of it, or 0.93 W/(m K), which is left out of the shares of the heat above. In grains of 100 nm, whose walls scatter every phonon, it is 0.98 W/(m K), or 100% as much. That includes 0.93 W/(m K) of tunnelling, which was calculated again with the walls' scattering added to the modes' widths. Of the heat in those grains, tunnelling aside, half is carried below 118 cm⁻¹ and nine tenths below 525, and the lowest three branches carry 28%. With tunnelling, the conductivity within such a grain is 1.08 W/(m K) along a, 1.08 along b and 0.78 along c. Tunnelling isn't calculated again for the mean values without four-phonon scattering and with one isotope of each element, but is held at 0.93 W/(m K).", "By the fitted force constants, the lowest optical mode at Γ is 62 cm⁻¹, with 62% of its kinetic energy on O, 18% on K (18% on K2) and 11% on F; and the lowest mode of the waves that double the cell, at A, is 18 cm⁻¹, with 46% of its kinetic energy on O and 39% on K (26% on K1 and 13% on K2). Under 40 cm⁻¹ the fit can be off by tens of cm⁻¹, and can hide a weak instability. A mode can be low because its atoms are heavy, so these shares needn't show which atom is held most loosely.", "At 600 K its phonons are strongly damped. Heat then also shifts their frequencies, which is left out, and can change the value by a third or more. The widths and the four-phonon share may be too high, and the conductivity too low, since the crystal has stiff bonds, with phonons up to 1223 cm⁻¹, and where such bonds swing, as in a molecular ion, this method can overstate four-phonon scattering.", "Its harmonic spectrum, by frozen waves, leaves it unsettled whether any mode is imaginary. The lowest came out at 12i cm⁻¹ at A."]}, "run_times": {"this_property": ["Drawing of randomly displaced supercells: 2 s on 4 vCPUs (AMD EPYC).", "r²SCAN single point, 72 runs: from 7 s (42 atoms, 12 k-points) to 14 s (70 atoms, 9 k-points) on 16 vCPUs (AMD EPYC), summing to 12 min.", "r²SCAN single point, 18 runs: from 15 s (42 atoms, 6 k-points) to 21 s (42 atoms, 9 k-points) on 4 vCPUs (AMD EPYC), summing to 5.3 min.", "r²SCAN DFPT permittivity and Born charges with their ground state (14 atoms, 48 k-points, further k-points of its own for the field's response): 10 s on 16 vCPUs (AMD EPYC).", "phono3py and FourPhonon, phonon Boltzmann transport with three-phonon scattering and randomly sampled four-phonon processes, after a fit of force constants to given forces (14 atoms, 567 three-phonon q-points): 3.6 min on 16 vCPUs (AMD EPYC).", "Together these used 4.5 vCPU-hours."]}}